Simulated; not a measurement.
{"formula": "SrLaSbTe", "space_group": "R3m", "property": "point defect", "of": {"defect": "Mn on La's site"}, "method": {"name": "HSE06 supercell at one k-point, with the atoms held where r²SCAN+rVV10 left them after a search in PBEsol, and corrected for its size", "program": "VASP 6.6.1, with our DFT code for the band gap and the permittivities, and pydefect 0.10.1 for the correction", "known_error": "Twelve levels of V to Ni in five semiconductors, none an oxide or halide, lay 0.2 eV too near the valence band on average and up to 0.75."}, "notes": ["Charges from +4 to −2 were calculated, in a supercell of 48 atoms whose images lie 12.4 Å apart. There, at one mean-value k-point, away from Γ, VASP relaxed 44 defect structures with PBEsol, and then, with r²SCAN+rVV10, the best at each charge that the defect held. A relaxation stops, often at its first step in the second functional, once it is predicted to gain under 4 meV more in the first or 8 meV in the second, and that gain is counted. One that runs out of steps may have up to 50 meV left. The size correction (after Kumagai and Oba) uses a static permittivity of 14.7 to 19.0 by axis.", "Only the nearest neighbours are listed, so longer bonds may be left out.", "The remaining notes are on the crystal's structure and ground state.", "Without spin–orbit coupling, a narrow gap in r²SCAN+rVV10 of a compound of Sb, Te, Hg or Tl can be too wide as well as too narrow.", "With spin–orbit coupling a gap in r²SCAN+rVV10 is usually too narrow, so it needn't be nearer the real one than the gap without."], "caution": "Some of these results are doubtful; see the notes after them.", "values": {"host_band_gap_eV": 0.91, "stable_charges": null, "transition_levels": [{"charges": "+4/0", "above_valence_band_eV": null, "below_conduction_band_eV": null}, {"charges": "0/-1", "above_valence_band_eV": null, "below_conduction_band_eV": null}]}, "structure": {"cell": {"a": 4.674, "c": 22.954}, "sites": [["Sr", "3a", 0, 0, 0], ["La", "3a", 0, 0, 0.4928], ["Sb", "3a", 0, 0, 0.7514], ["Te", "3a", 0, 0, 0.2448]], "relaxed_in": "r²SCAN+rVV10", "starting_structure": "a calculated one from the Alexandria database"}, "ground_state": {"method": "r²SCAN+rVV10", "program": "our DFT code", "energy_above_hull_meV_per_atom": 66, "magnetic_order": "none"}, "notes_on_the_results": {"notes": ["VASP then ran HSE06 on seven of the defect's structures and on the perfect cell, with the atoms held. Those are the states that were stable in r²SCAN or might become so, with any other spin that lay lowest in PBEsol but that neither of the two could hold, and the hybrid hasn't tested any other charge. The valence-band top is the perfect cell's highest level, moved by r²SCAN's step from its k-point to the true top, and the gap of 0.9 eV is HSE06's by our DFT code. These values leave out spin–orbit coupling, which narrows the ground state's gap by 0.20 eV.", "As the Fermi level rises through the gap, the defect's charge seems to go from +4 to 0, then −1. (+4/0) isn't settled: at a charge of +3, a further electron may well be held like the one before it, but this method can't show by how much. The charge of 0 may not be stable at all, since the state at a charge of +2 may lie lower. (0/−1) isn't settled, and came out 0.04 eV above the valence-band top and 0.87 eV below the conduction-band bottom.", "Counting from the valence-band top, the study from r²SCAN+rVV10's energies, in the same gap, has (+1/0) at 0.04 eV; (0/−1) at 0.15 eV.", "At a charge of +4, with four unpaired electrons and 92% of the atoms' spin on one Mn, it has 1 Sb at 2.69 Å and 3 Te at 2.72 to 2.80 Å, where La had 3 Sb at 3.20 Å and 3 Te at 3.34 Å (of which 2 Sb are now 3.54 to 3.92 Å away), and lies 1.1 Å off the site, and one Sb atom has moved 2.3 Å towards the defect's site, and two Sb have formed a bond of 2.81 Å. At a charge of 0, with four unpaired electrons and 91% of the atoms' spin on one Mn, it has 3 Sb at 2.75 to 2.88 Å and 1 Te at 3.08 Å, where La had 3 Sb at 3.20 Å and 3 Te at 3.34 Å (of which 2 Te are now 3.84 to 3.93 Å away), and lies 0.6 Å off the site. At a charge of −1, with five unpaired electrons and 98% of the atoms' spin on one Mn, it has 3 Sb at 2.81 Å, where La had 3 Sb at 3.20 Å and 3 Te at 3.34 Å (of which 3 Te are now 3.84 Å away), and lies 0.8 Å off the site.", "In HSE06 some of the charge is in a band at a charge of +2 and −2, so those are left out.", "Where Mn has a partly filled d or f shell, its levels are less sure, since its structures and spins come from semilocal functionals, and a hybrid too can misplace such a shell. Much of the conduction-band bottom lies on La, whose 4f levels r²SCAN+rVV10 misplaces, so the defect's levels are less sure than usual.", "These further numbers aren't settled. By HSE06's own states, at +4, +2, +1, 0, −1 and −2, (+4/0) lies 0.02 eV above the valence-band top."]}, "run_times": {"this_property": ["Our DFT code, r²SCAN single point, 2 runs (4 atoms): 5 s (64 k-points) and 9 s (256 k-points) on 4 vCPUs (AMD EPYC).", "Our DFT code, r²SCAN single point with band energies, 3 runs (4 atoms): from 6 s (108 k-points, bands at 4 k-points) to 13 s (196 k-points, bands at 98 k-points) on 4 vCPUs (AMD EPYC), summing to 27 s.", "Our DFT code, HSE06 single point (4 atoms, 108 k-points): 15 s on 16 vCPUs (AMD EPYC).", "Our DFT code, r²SCAN DFPT Γ-point phonons, permittivity and Born charges with their ground state (4 atoms, 196 k-points, further k-points of its own for the field's response): 38 s on 16 vCPUs (AMD EPYC).", "pydefect, finite-size charge corrections, 51 runs: 2 to 3 s each on 4 vCPUs, summing to 2.0 min.", "Its runs, timed or not, include those on the perfect crystal, and the semilocal search for the defect's structures."]}}